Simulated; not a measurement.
{"formula": "KV2IO8", "space_group": "C2/m", "property": "refractive index and optical absorption", "method": {"name": "r²SCAN by independent particles, moved to HSE06's gap, without excitons, local fields, phonons or spin–orbit coupling", "program": "dft", "known_error": "In our tests on 54 crystals with direct gaps over 1.2 eV, it missed the refractive index measured below the gap by 3% on average, while Abbe numbers were about a quarter too high, and absorption near the edge was often only half the measured."}, "notes": ["If p, d or f levels of I form a band edge, spin–orbit coupling mixes them, which can shrink the spread between polarisations.", "The onsets share the error of HSE06's gap. In our tests on 25 oxides of early transition metals to which it gave 2 to 4 eV, HSE06 missed the measured gap, mostly an edge of absorption, by 0.4 eV on average, and was usually too wide.", "Coordinates of k are in the reciprocal axes of the conventional cell.", "The remaining notes are on the crystal's structure and ground state.", "The gap in r²SCAN is typically 20 to 30% too narrow, by our tests."], "caution": "Some of these results are doubtful; see the notes after them.", "values": {"refractive_index_at_long_wavelengths": 2.15, "electronic_permittivity": 4.64, "refractive_index_at_589_nm": 2.32, "refractive_index_at_589_nm_by_polarisation": {"at 39° from a": 2.21, "at 36° from c": 2.33, "along b": 2.42}, "birefringence_at_long_wavelengths": 0.118, "birefringence_at_589_nm": 0.216, "abbe_number": null, "onset_of_direct_absorption_at_1_per_μm_eV": 2.96, "onset_above_band_gap_eV": 0.45, "onset_of_direct_absorption_at_10_per_μm_eV": 2.99, "direct_absorption_at_589_nm_per_μm": 0, "efficiency_of_an_ideal_solar_cell_0.5_μm_thick_by_direct_absorption_percent": 4.2}, "structure": {"cell": {"a": 8.817, "b": 5.753, "c": 7.861, "beta": 93.41}, "sites": [["K", "2a", 0, 0, 0], ["V", "4i", 0.3732, 0, 0.7087], ["I", "2c", 0, 0, 0.5], ["O", "4i", 0.2319, 0, 0.545], ["O", "4i", 0.3039, 0, 0.8934], ["O", "8j", 0.0161, 0.2459, 0.3101]], "relaxed_in": "r²SCAN", "starting_structure": "a calculated one from the Alexandria database"}, "ground_state": {"method": "r²SCAN", "program": "dft", "energy_above_hull_meV_per_atom": 78, "magnetic_order": "none"}, "notes_on_the_results": {"notes": ["Every transition is moved up by 0.75 eV, which makes the least direct gap 2.96 eV, as in HSE06. The band gap in HSE06 is 2.51 eV, and without phonons nothing is absorbed between the two.", "The transition across r²SCAN's least direct gap, at the zone-boundary point k = (1, 0, −0.5), is allowed: its Kane energy 2|p|²/m is 1.24 eV, as a mean over polarisations.", "Some polarisation reaches 1 per μm at 2.96 eV, and at 3.21 eV all of them do, a spread of 0.25 eV. The first polarisation lies along b and the last at 44° from a, 90° apart.", "Up to 10 eV, the mean ε₂, smoothed by 0.1 eV, has 6 peaks, of which the lowest in energy and the most prominent are 5.8 at 3.3 eV, 4.5 at 5.1 eV, 5.2 at 6.6 eV and 5.8 at 7.3 eV.", "The mean index rises by 0.1917 from 656 to 486 nm, for an Abbe number of 6.9, which doesn't count, since with phonons the crystal would absorb some of that light across its indirect gap.", "Sunlight (AM1.5G) offers 6.1 mA/cm² above the band gap of 2.51 eV, of which a film 500 nm thick on a mirror, with no reflection at its front, absorbs 2.1 by direct transitions. With only the radiative loss of a perfect absorber with that gap, a film's efficiency would be 4.2%. With so indirect a gap a real film also absorbs with a phonon's help, as silicon does, and could be far more efficient.", "Spin–orbit coupling, which is left out, narrows the least direct gap by 0.10 eV, and may move the onsets by as much."]}, "run_times": {"this_property": ["HSE06 single point with band energies (12 atoms, 48 k-points, bands at 5 k-points): 25 s on 16 vCPUs (Intel Xeon).", "r²SCAN single point with independent-particle optics (12 atoms, 96 k-points, 48-point k-mesh for the optics, 101 bands, k·p interpolation between the k-points): 55 s on 4 vCPUs (Intel Xeon).", "r²SCAN single point with independent-particle optics (12 atoms, 96 k-points, 1 k-point for the optics, 29 empty bands): 23 s on 4 vCPUs (Intel Xeon).", "Together these used 12 vCPU-minutes."]}}